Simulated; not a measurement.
{"formula": "La2O3", "space_group": "Ia-3", "property": "relaxed structure and ground state", "method": {"name": "revPBE+D3", "program": "dft", "in_general": "The crystal is relaxed with density functional theory in a plane-wave PAW code, using revPBE+D3, with spin. That is revPBE, a GGA functional, with the D3(BJ) correction for dispersion forces. DFT starts from a learned potential's guess (PET-MAD or PET-OMat) where that lies near the starting structure, and from the starting structure too where the guess goes far. A few collinear magnetic orders are tried wherever a moment survives, and the relaxation keeps the starting symmetry unless such an order lowers it. All this is at 0 K, for perfectly ordered crystals, without zero-point energy, spin–orbit coupling or a Hubbard U."}, "structure": {"cell": {"a": 11.345}, "sites": [["La", "8a", 0, 0, 0], ["La", "24d", 0.2783, 0, 0.25], ["O", "48e", 0.1016, 0.14, 0.6282]], "relaxed_in": "revPBE+D3", "starting_structure": "a calculated one from the Materials Project", "before_relaxation": {"space_group": "Ia-3", "cell": {"a": 11.36}, "sites": [["La", "8a", 0, 0, 0], ["La", "24d", 0.2785, 0, 0.25], ["O", "48e", 0.1021, 0.1395, 0.6283]]}}, "values": {"volume_Å3_per_atom": 18.25, "density_g_per_cm3": 5.93, "formation_energy_eV_per_atom": -3.401, "band_gap_eV": 3.69, "least_direct_gap_eV": 3.86, "magnetic_order": "none"}, "measured": ["Measured at an unlisted temperature: a = 11.420 Å (Bommer, Zeitschrift für anorganische und allgemeine Chemie 241, 273, 1939; COD 1537842). Cells that old were often given in kX units, and so may be 0.2% too short. The relaxed volume is 2.0% smaller. Only the cell is compared, since that entry's coordinates are uncertain."], "notes_on_the_results": {"notes": ["Relaxed La₂O₃: space group Ia-3, 40 atoms in the primitive cell, 18.25 Å³ per atom, 5.93 g/cm³", "Neighbours: La1 has 6 O at 2.44 Å [LaO₆ octahedron, angles 78 to 102°]. La2 has 6 O (4 at 2.41 and 2 at 2.51 Å). O has 4 La (2 at 2.41, 1 at 2.44 and 1 at 2.51 Å). The shortest La–La distance is 3.79 Å.", "Formation energy: −3.401 eV per atom, from double hcp La (space group P6_3/mmc) and O₂ molecules.", "Magnetism: no moments survive from a start with parallel spins.", "Band gap (revPBE+D3): 3.69 eV, indirect, from H to Γ. The least direct gap is 3.86 eV, at Γ."]}, "run_times": {"this_calculation": ["The learned potential PET-MAD, first guess at the structure, which DFT may not use (40 atoms): 15 s on 4 vCPUs (AMD EPYC).", "revPBE+D3 single point, 2 runs (40 atoms): 47 s (4×4×4 k-mesh) and 60 s (3×3×3 k-mesh, spin-polarised) on 4 vCPUs (Intel Xeon).", "revPBE+D3 relaxation (40 atoms, 3×3×3 k-mesh, 4 steps): 9 s on 16 vCPUs (Intel Xeon).", "revPBE+D3 single point with band energies, 3 runs (40 atoms, 3×3×3 k-mesh): from 12 s (bands at 14 k-points) to 30 s (bands at 25 k-points) on 16 vCPUs, summing to 71 s.", "s-dftd3, D3 dispersion energies at several volumes (40 atoms): 2 s on 4 vCPUs (AMD EPYC).", "Together these used 30 vCPU-minutes."]}}